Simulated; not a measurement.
{"formula": "GaN", "space_group": "F-43m", "property": "formation and cohesive energy", "units": {"formation energy": "eV per atom", "cohesive energy": "eV per atom"}, "notes": ["These energies are for 0 K, without zero-point motion, and without spin–orbit coupling unless their method names it.", "The starting structure is a calculated one from the Open Quantum Materials Database, with 2 atoms in the primitive cell.", "A method without structure_from relaxed the crystal itself. Its time sums all of its runs on this crystal, with any search of magnetic orders. A method with structure_from starts from that ground state, whose runs its time leaves out, and so does one with relaxed_again_from, which then relaxes the crystal by its own method. Runs on elements and free atoms, which many crystals share, are mostly left out too. Machines differ, so like runs' times can differ severalfold. K-points are counted before symmetry."], "calculated": {"the local density approximation": [{"method": "LDA", "program": "our DFT code", "notes": ["Its PAW files were made for PBE, and in tests two programs' LDA formation energies typically differed by 0.01 eV per atom, and by 0.02 in oxides."], "values": {"formation energy": -0.764}, "vCPU_hours": 0.011, "longest_run": "Our DFT code, LDA relaxation (2 atoms, 432 k-points, 5 steps): 3 s on 4 vCPUs (AMD EPYC)"}], "GGAs": [{"method": "AM05", "program": "VASP 6.6.1", "notes": ["H₂ and N₂ may have been run in smaller boxes in this functional, which moves their energies by about 4 and 3 meV per atom."], "values": {"formation energy": -0.508}}, {"method": "BLYP", "program": "our DFT code", "values": {"formation energy": -0.345}, "vCPU_hours": 0.012, "longest_run": "Our DFT code, BLYP relaxation (2 atoms, 7×7×7 k-mesh, 7 steps): 4 s on 4 vCPUs (AMD EPYC)"}, {"method": "PBE", "program": "our DFT code", "values": {"formation energy": -0.437}, "vCPU_hours": 0.011, "longest_run": "Our DFT code, PBE relaxation (2 atoms, 7×7×7 k-mesh, 5 steps): 5 s on 4 vCPUs (Intel Xeon)"}, {"method": "PBEsol", "program": "our DFT code", "values": {"formation energy": -0.581}, "vCPU_hours": 0.01, "longest_run": "Our DFT code, PBEsol single point (2 atoms, 7×7×7 k-mesh, spin-polarised): 2 s on 4 vCPUs (AMD EPYC)"}, {"method": "revPBE", "program": "our DFT code", "values": {"formation energy": -0.312}, "vCPU_hours": 0.011, "longest_run": "Our DFT code, revPBE relaxation (2 atoms, 7×7×7 k-mesh, 5 steps): 3 s on 4 vCPUs (AMD EPYC)"}, {"method": "RPBE", "program": "our DFT code", "values": {"formation energy": -0.295}, "vCPU_hours": 0.01, "longest_run": "Our DFT code, RPBE relaxation (2 atoms, 7×7×7 k-mesh, 7 steps): 3 s on 4 vCPUs (AMD EPYC)"}], "GGAs with dispersion forces": [{"method": "BEEF-vdW", "program": "VASP 6.6.1", "values": {"formation energy": -0.392}}, {"method": "optB86b-vdW", "program": "VASP 6.6.1", "values": {"formation energy": -0.587}}, {"method": "optB88-vdW", "program": "VASP 6.6.1", "values": {"formation energy": -0.575}}, {"method": "PBE+D3", "program": "our DFT code", "values": {"formation energy": -0.538}, "vCPU_hours": 0.012, "longest_run": "Our DFT code, PBE+D3 relaxation (2 atoms, 7×7×7 k-mesh, 4 steps): 4 s on 4 vCPUs (Intel Xeon)"}, {"method": "rev-vdW-DF2", "program": "VASP 6.6.1", "values": {"formation energy": -0.558}}, {"method": "revPBE+D3", "program": "our DFT code", "values": {"formation energy": -0.511}, "vCPU_hours": 0.012, "longest_run": "Our DFT code, revPBE+D3 relaxation (2 atoms, 7×7×7 k-mesh, 4 steps): 3 s on 4 vCPUs (AMD EPYC)"}, {"method": "rVV10", "program": "VASP 6.6.1", "values": {"formation energy": -0.487}}, {"method": "vdW-DF-cx", "program": "VASP 6.6.1", "values": {"formation energy": -0.589}}, {"method": "vdW-DF2", "program": "VASP 6.6.1", "values": {"formation energy": -0.352}}, {"method": "vdW-DF3-opt2", "program": "VASP 6.6.1", "values": {"formation energy": -0.586}}], "meta-GGAs": [{"method": "LAK", "program": "VASP 6.6.1", "values": {"formation energy": -0.641}}, {"method": "MS2", "program": "VASP 6.6.1", "values": {"formation energy": -0.48}}, {"method": "OFR2", "program": "VASP 6.6.1", "notes": ["In our tests this functional took one or more elements, which it isn't run on, to energies that seem too low by over 0.1 eV per atom. A compound could do the same."], "values": {"formation energy": -0.601}}, {"method": "revTPSS", "program": "VASP 6.6.1", "notes": ["In our tests this functional took one or more elements, which it isn't run on, to energies that seem too low by over 0.1 eV per atom. A compound could do the same."], "values": {"formation energy": -0.469}}, {"method": "r²SCAN", "program": "our DFT code", "values": {"formation energy": -0.646, "cohesive energy": 4.46}, "vCPU_hours": 0.0067, "longest_run": "Our DFT code, r²SCAN single point (2 atoms, 7×7×7 k-mesh, spin-polarised): 2 s on 4 vCPUs (Intel Xeon)"}, {"method": "r²SCAN+D3", "program": "our DFT code", "values": {"formation energy": -0.695}, "vCPU_hours": 0.016, "longest_run": "Our DFT code, r²SCAN+D3 single point (2 atoms, 7×7×7 k-mesh, spin-polarised): 3 s on 4 vCPUs (AMD EPYC)"}, {"method": "r²SCAN+D4", "program": "our DFT code", "values": {"formation energy": -0.714}, "vCPU_hours": 0.014, "longest_run": "Our DFT code, r²SCAN+D4 relaxation (2 atoms, 7×7×7 k-mesh, 4 steps): 4 s on 4 vCPUs (AMD EPYC)"}, {"method": "r²SCAN+rVV10", "program": "our DFT code", "values": {"formation energy": -0.706, "cohesive energy": 4.62}, "vCPU_hours": 0.021, "longest_run": "Our DFT code, r²SCAN+rVV10 relaxation (2 atoms, 7×7×7 k-mesh, 4 steps): 6 s on 4 vCPUs (AMD EPYC)"}, {"method": "r²SCAN-L", "program": "VASP 6.6.1", "notes": ["In our tests this functional took one or more elements, which it isn't run on, to energies that seem too low by over 0.1 eV per atom. A compound could do the same."], "values": {"formation energy": -0.564}}, {"method": "SCAN", "program": "VASP 6.6.1", "values": {"formation energy": -0.587}}], "hybrid functionals": [{"method": "B3LYP", "program": "our DFT code", "values": {"formation energy": -0.489}, "vCPU_hours": 0.14, "longest_run": "Our DFT code, B3LYP relaxation (2 atoms, 6×6×6 k-mesh, 4 steps): 25 s on 16 vCPUs (AMD EPYC)"}, {"method": "HSE06", "program": "our DFT code", "values": {"formation energy": -0.55}, "vCPU_hours": 0.084, "longest_run": "Our DFT code, HSE06 relaxation (2 atoms, 6×6×6 k-mesh, 2 steps): 15 s on 16 vCPUs (AMD EPYC)"}, {"method": "HSE06+D3", "program": "our DFT code", "values": {"formation energy": -0.649}, "vCPU_hours": 0.08, "longest_run": "Our DFT code, HSE06+D3 relaxation (2 atoms, 6×6×6 k-mesh, 4 steps): 7 s on 16 vCPUs (AMD EPYC)"}, {"method": "HSEsol", "program": "our DFT code", "values": {"formation energy": -0.656}, "vCPU_hours": 0.14, "longest_run": "Our DFT code, HSEsol relaxation (2 atoms, 6×6×6 k-mesh, 4 steps): 25 s on 16 vCPUs (AMD EPYC)"}, {"method": "PBE0", "program": "our DFT code", "values": {"formation energy": -0.564}, "vCPU_hours": 0.12, "longest_run": "Our DFT code, PBE0 relaxation (2 atoms, 6×6×6 k-mesh, 3 steps): 18 s on 16 vCPUs (AMD EPYC)"}, {"method": "r²SCAN0", "program": "our DFT code", "values": {"formation energy": -0.698}, "vCPU_hours": 0.12, "longest_run": "Our DFT code, r²SCAN0 relaxation (2 atoms, 6×6×6 k-mesh, 4 steps): 21 s on 16 vCPUs (AMD EPYC)"}, {"method": "r²SCANh", "program": "our DFT code", "values": {"formation energy": -0.667}, "vCPU_hours": 0.12, "longest_run": "Our DFT code, r²SCANh relaxation (2 atoms, 6×6×6 k-mesh, 4 steps): 20 s on 16 vCPUs (AMD EPYC)"}]}}